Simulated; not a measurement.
{"formula": "CrGeSe3", "space_group": "R-3", "property": "electronic permittivity and Born charges", "method": {"name": "HSE06 perturbation theory, with the ions held, on the structure from r²SCAN+rVV10, in its magnetic order", "program": "dft", "known_error": "In our tests of HSE06 on 15 magnetic insulators, beside four in which it gave no value or didn't finish, the electronic permittivity was typically 6% from the measured one, and no crystal's mean error was much over 10%, except in two compounds of Eu, whose values were 20 and 51% too high, but no tested crystal was made of layers or chains."}, "notes": ["The indices and the reflectance, at normal incidence, hold well below the gap and above the vibrations, and the polarisability is by Clausius and Mossotti's relation. A single permittivity is a mean over directions, and the single index and the reflectance follow from the mean electronic permittivity. The principal indices are listed lowest first, and the birefringence is their spread.", "Tensors have x along a and y in the plane of a and b, and a Born tensor is that of the atom at its site's listed position, with a row for each direction of the field.", "The structure's stability wasn't tested in HSE06.", "The remaining notes are on the crystal's structure and ground state.", "Without a U, the gap in r²SCAN+rVV10 of a compound with moments on an open d shell can be several times too narrow.", "r²SCAN+rVV10 can choose the wrong magnetic order, or give one to a crystal that really has none."], "caution": "Some of these results are doubtful; see the notes after them.", "structure": {"cell": {"a": 6.327, "c": 19.471}, "sites": [["Cr", "6c", 0, 0, 0.1661], ["Ge", "6c", 0, 0, 0.4401], ["Se", "18f", 0.0022, 0.3693, 0.4169]], "relaxed_in": "r²SCAN+rVV10", "starting_structure": "a guess, made by putting other elements into another crystal's structure, and relaxing or resizing it with learned potentials"}, "values": {"electronic_permittivity": 8.86, "refractive_index": 2.98, "principal_refractive_indices": [2.42, 3.219, 3.219], "birefringence": 0.798, "reflectance_below_the_gap": 0.247, "electronic_polarisability_Å3_per_formula_unit": 19.4, "electronic_permittivity_tensor": [[10.4, 0, 0], [0, 10.4, 0], [0, 0, 5.86]], "born_charges_e": [{"site": "Cr", "mean": 1.64, "tensor": [[2.08, 0, 0], [0, 2.08, 0], [0, 0, 0.77]]}, {"site": "Ge", "mean": 1.95, "tensor": [[2.6, 0.02, 0], [-0.02, 2.6, 0], [0, 0, 0.64]]}, {"site": "Se", "mean": -1.2, "tensor": [[-1.6, -0.05, 0.4], [-0.04, -1.52, -0.54], [0.13, -0.09, -0.47]]}]}, "ground_state": {"method": "r²SCAN+rVV10", "program": "dft", "energy_above_hull_meV_per_atom": 0, "magnetic_order": "ferromagnetic"}, "notes_on_the_results": {"notes": ["Where the gap without exact exchange is narrow or closed, as it is here, HSE06's electronic permittivity can be far off."]}, "run_times": {"this_property": ["HSE06 single point (10 atoms, 50 k-points, spin-polarised): 37 s on 16 vCPUs (AMD EPYC).", "HSE06 DFPT permittivity and Born charges with their ground state (10 atoms, 50 k-points, further k-points of its own for the field's response, spin-polarised): 5.3 min on 32 vCPUs (AMD EPYC).", "Together these used 3.0 vCPU-hours."]}}